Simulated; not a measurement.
{"formula": "LiBe2AlS4", "space_group": "I-42m", "property": "refractive index and optical absorption", "method": {"name": "r²SCAN by independent particles, moved to HSE06's gap, without excitons, local fields, phonons or spin–orbit coupling", "program": "dft", "known_error": "In our tests on 54 crystals with direct gaps over 1.2 eV, it missed the refractive index measured below the gap by 3% on average, while Abbe numbers were about a quarter too high, and absorption near the edge was often only half the measured."}, "notes": ["The remaining notes are on the crystal's structure and ground state.", "The gap in r²SCAN is typically 20 to 30% too narrow, by our tests."], "structure": {"cell": {"a": 5.103, "c": 10.278}, "sites": [["Li", "2a", 0, 0, 0], ["Be", "4d", 0, 0.5, 0.25], ["Al", "2b", 0, 0, 0.5], ["S", "8i", 0.2441, 0.2441, 0.3632]], "relaxed_in": "r²SCAN", "starting_structure": "a calculated one from the Alexandria database"}, "values": {"refractive_index_at_long_wavelengths": 2.15, "electronic_permittivity": 4.61, "refractive_index_at_589_nm": 2.21, "refractive_index_at_589_nm_by_polarisation": {"across c": 2.2, "along c": 2.21}, "birefringence_at_long_wavelengths": 0.011, "birefringence_at_589_nm": 0.013, "abbe_number": 29, "onset_of_direct_absorption_at_1_per_μm_eV": 4.92, "onset_above_band_gap_eV": 0.7, "onset_of_direct_absorption_at_10_per_μm_eV": 5.98, "direct_absorption_at_589_nm_per_μm": 0, "efficiency_of_an_ideal_solar_cell_0.5_μm_thick_by_direct_absorption_percent": 0.0}, "ground_state": {"method": "r²SCAN", "program": "dft", "energy_above_hull_meV_per_atom": 56, "magnetic_order": "none"}, "notes_on_the_results": {"notes": ["Every transition is moved up by 0.52 eV, which makes the least direct gap 4.22 eV, as in HSE06. That is also its band gap.", "The transition across r²SCAN's least direct gap, at Γ, is forbidden or nearly so: its Kane energy 2|p|²/m is under 0.01 eV. The first transition at that point whose mean Kane energy is 1 eV or more lies 1.42 eV higher.", "Direct absorption that is under 1 per μm, but can still matter in a thick piece, begins at the least direct gap of 4.22 eV.", "Some polarisation reaches 1 per μm at 4.89 eV, and at 5.10 eV all of them do, a spread of 0.21 eV. By axis, it is first reached at 5.10 eV across c and 4.89 eV along c.", "Up to 11 eV, the mean ε₂, smoothed by 0.1 eV, has a peak of 14 at 7.6 eV.", "The onsets share the error of HSE06's gap. In our tests on crystals other than halides to which it gave 4 to 6 eV, HSE06 missed 14 measured band gaps by 0.4 eV on average, nearly always too narrow, and 28 edges of absorption by as much, either way."]}, "run_times": {"this_property": ["HSE06 single point with band energies (8 atoms, 75 k-points, bands at 3 k-points): 10 s on 16 vCPUs (Intel Xeon).", "r²SCAN single point with independent-particle optics (8 atoms, 128 k-points, 45 bands, k·p interpolation between the k-points): 29 s on 4 vCPUs (Intel Xeon).", "r²SCAN single point with independent-particle optics (8 atoms, 128 k-points, 1 k-point for the optics, 16 empty bands): 10 s on 4 vCPUs (Intel Xeon).", "Together these used 5.3 vCPU-minutes."]}}